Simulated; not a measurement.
{"formula": "Pb2PtO6", "space_group": "Pnnm", "property": "effective masses", "method": {"name": "r²SCAN without spin–orbit coupling or phonons, as the bare bands' conductivity masses, averaged over each edge's carriers at 300 K", "program": "The DFT code and BoltzTraP2 26.3.1"}, "notes": ["A carrier's mass is the harmonic mean over directions.", "The distance to the next band is the least at one k-point, among the states within 0.1 eV of the edge.", "Spin–orbit coupling on its heavy atoms can change the masses markedly.", "Coordinates of k are in the reciprocal axes of the conventional cell."], "caution": "Some of these results are doubtful; see the notes after them.", "structure": {"cell": {"a": 4.942, "b": 5.628, "c": 8.975}, "sites": [["Pb", "4e", 0, 0, 0.1898], ["Pt", "2c", 0, 0.5, 0], ["O", "4g", 0.1984, 0.1938, 0], ["O", "8h", 0.2189, 0.6605, 0.1568]], "relaxed_in": "r²SCAN", "starting_structure": "a calculated one from the Alexandria database"}, "values": {"electron_mass_mₑ": 0.59, "electron_masses_by_direction_mₑ": {"along a": 0.41, "along c": 0.69, "along b": 0.85}, "electron_density_of_states_mass_mₑ": 0.68, "effective_density_of_conduction_states_at_300_K_per_cm3": 1.4e+19, "conduction_bottom_at": "Γ", "distance_to_the_next_conduction_band_eV": 1.37, "hole_mass_mₑ": 3.1, "hole_masses_by_direction_mₑ": {"along a": 2.6, "along b": 2.8, "along c": 4.3}, "hole_density_of_states_mass_mₑ": 5.2, "effective_density_of_valence_states_at_300_K_per_cm3": 3e+20, "valence_top_at": "zone-boundary point k = (0, 0.5, 0.5)", "distance_to_the_next_valence_band_eV": 0.0}, "ground_state": {"method": "r²SCAN", "program": "dft", "energy_above_hull_meV_per_atom": 18, "magnetic_order": "none"}, "notes_on_the_results": {"notes": ["Two bands meet at the valence top, to within 5 meV.", "The gap of these bands, 0.24 eV, is well under HSE06's with spin–orbit coupling, 0.92, so their edges may be other states than the real ones, or have other shapes.", "The remaining notes are on the crystal's structure and ground state.", "In r²SCAN, a gap as narrow as this crystal's is often half the real one, or less."], "on_the_method": {"known_error": "We have no test on bands as narrow as its holes', whose masses depend strongly on the functional, and whose real carriers often hop as small polarons."}}, "run_times": {"this_property": ["r²SCAN single point with band energies, 6 runs (18 atoms, 100 k-points): from 8 s (bands at 50 k-points) to 17 s (bands at 320 k-points) on 16 vCPUs (AMD EPYC), summing to 81 s.", "r²SCAN single point with band energies (18 atoms, 100 k-points, bands at 1 k-point): 19 s on 4 vCPUs (AMD EPYC).", "BoltzTraP2, band interpolation and Boltzmann transport (18 atoms, 5 bands, 640 irreducible k-points): 18 s on 4 vCPUs (AMD EPYC).", "Together these used 24 vCPU-minutes."]}}